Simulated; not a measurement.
{"formula": "SiC", "space_group": "P3m1", "property": "infrared spectrum", "method": {"name": "r²SCAN, from the harmonic vibrations at Γ and the Born charges", "program": "our DFT code", "known_error": "In our tests of r²SCAN on 200 measured infrared and Raman lines of 41 crystals, half of the frequencies were within 1.6% and nine in ten within 7%, soft ones worst, but no intensity was compared with a measurement."}, "notes": ["By symmetry, the optical modes are 19A1 + 19E, seen in both Raman and infrared spectra.", "Only a few kinds of bond are examined in naming a mode's motion, so it may also stretch others.", "The lines are at their harmonic, transverse frequencies. Stability away from Γ wasn't calculated. Intensities are areas, averaged over directions and for a mole of the formula as it's written. A relative one has the largest as 100. Brackets give the direction of the field that is absorbed. Only the main shares of the kinetic energy are given.", "The remaining notes are on the crystal's structure and ground state.", "The gap in r²SCAN is typically 20 to 30% too narrow, by our tests."], "caution": "The crystal's structure or ground state is in some doubt; see the notes after the results.", "structure": {"cell": {"a": 3.078, "c": 25.182}, "sites": [["Si", "1a", 0, 0, 0], ["Si", "1a", 0, 0, 0.2001], ["Si", "1a", 0, 0, 0.4001], ["Si", "1a", 0, 0, 0.6002], ["Si", "1b", "1/3", "2/3", 0.1001], ["Si", "1b", "1/3", "2/3", 0.5002], ["Si", "1b", "1/3", "2/3", 0.8001], ["Si", "1c", "2/3", "1/3", 0.3001], ["Si", "1c", "2/3", "1/3", 0.7], ["Si", "1c", "2/3", "1/3", 0.9001], ["C", "1a", 0, 0, 0.075], ["C", "1a", 0, 0, 0.275], ["C", "1a", 0, 0, 0.4751], ["C", "1a", 0, 0, 0.6752], ["C", "1b", "1/3", "2/3", 0.1753], ["C", "1b", "1/3", "2/3", 0.5754], ["C", "1b", "1/3", "2/3", 0.8753], ["C", "1c", "2/3", "1/3", 0.3753], ["C", "1c", "2/3", "1/3", 0.775], ["C", "1c", "2/3", "1/3", 0.9751]], "relaxed_in": "r²SCAN", "starting_structure": "a measured one from the Crystallography Open Database"}, "values": {"infrared_active_lines": 38, "strongest_line_cm-1": 800, "its_intensity_km_per_mol": 1671, "total_intensity_km_per_mol": 2589, "highest_polar_longitudinal_frequency_cm-1": 978, "lines": [{"frequency_cm-1": 94, "symmetry": "E (⊥ c)", "relative_intensity": 0, "raman_active": true, "kinetic_energy": "Si 71%, C 29%"}, {"frequency_cm-1": 94, "symmetry": "E (⊥ c)", "relative_intensity": 0, "raman_active": true, "kinetic_energy": "Si 71%, C 29%"}, {"frequency_cm-1": 171, "symmetry": "E (⊥ c)", "relative_intensity": 0, "raman_active": true, "kinetic_energy": "Si 72%, C 28%"}, {"frequency_cm-1": 175, "symmetry": "E (⊥ c)", "relative_intensity": 0, "raman_active": true, "kinetic_energy": "Si 72%, C 28%"}, {"frequency_cm-1": 175, "symmetry": "A1 (∥ c)", "relative_intensity": 0, "raman_active": true, "kinetic_energy": "Si 71%, C 29%"}, {"frequency_cm-1": 175, "symmetry": "A1 (∥ c)", "relative_intensity": 0, "raman_active": true, "kinetic_energy": "Si 71%, C 29%"}, {"frequency_cm-1": 226, "symmetry": "E (⊥ c)", "relative_intensity": 0, "raman_active": true, "kinetic_energy": "Si 73%, C 27%"}, {"frequency_cm-1": 231, "symmetry": "E (⊥ c)", "relative_intensity": 0, "raman_active": true, "kinetic_energy": "Si 73%, C 27%"}, {"frequency_cm-1": 261, "symmetry": "E (⊥ c)", "relative_intensity": 0, "raman_active": true, "kinetic_energy": "Si 74%, C 26%"}, {"frequency_cm-1": 261, "symmetry": "E (⊥ c)", "relative_intensity": 0, "raman_active": true, "kinetic_energy": "Si 74%, C 26%"}, {"frequency_cm-1": 271, "symmetry": "E (⊥ c)", "relative_intensity": 0, "raman_active": true, "kinetic_energy": "Si 75%, C 25%"}, {"frequency_cm-1": 335, "symmetry": "A1 (∥ c)", "relative_intensity": 0, "raman_active": true, "kinetic_energy": "Si 74%, C 26%"}, {"frequency_cm-1": 338, "symmetry": "A1 (∥ c)", "relative_intensity": 0, "raman_active": true, "kinetic_energy": "Si 73%, C 27%"}, {"frequency_cm-1": 471, "symmetry": "A1 (∥ c)", "relative_intensity": 0, "raman_active": true, "kinetic_energy": "Si 79%, C 21%"}, {"frequency_cm-1": 476, "symmetry": "A1 (∥ c)", "relative_intensity": 0, "raman_active": true, "kinetic_energy": "Si 79%, C 21%"}, {"frequency_cm-1": 574, "symmetry": "A1 (∥ c)", "relative_intensity": 0, "raman_active": true, "kinetic_energy": "Si 90%"}, {"frequency_cm-1": 575, "symmetry": "A1 (∥ c)", "relative_intensity": 0, "raman_active": true, "kinetic_energy": "Si 90%"}, {"frequency_cm-1": 615, "symmetry": "A1 (∥ c)", "relative_intensity": 0, "raman_active": true, "kinetic_energy": "Si 100%"}, {"frequency_cm-1": 769, "symmetry": "E (⊥ c)", "relative_intensity": 0, "raman_active": true, "kinetic_energy": "C 75%, Si 25%", "motion": "stretches Si–C"}, {"frequency_cm-1": 771, "symmetry": "E (⊥ c)", "relative_intensity": 0, "raman_active": true, "kinetic_energy": "C 74%, Si 26%", "motion": "stretches Si–C"}, {"frequency_cm-1": 771, "symmetry": "E (⊥ c)", "relative_intensity": 0, "raman_active": true, "kinetic_energy": "C 74%, Si 26%", "motion": "stretches Si–C"}, {"frequency_cm-1": 776, "symmetry": "E (⊥ c)", "relative_intensity": 0, "raman_active": true, "kinetic_energy": "C 73%, Si 27%", "motion": "stretches Si–C"}, {"frequency_cm-1": 782, "symmetry": "E (⊥ c)", "relative_intensity": 0, "raman_active": true, "kinetic_energy": "C 74%, Si 26%", "motion": "stretches Si–C"}, {"frequency_cm-1": 788, "symmetry": "E (⊥ c)", "relative_intensity": 0, "raman_active": true, "kinetic_energy": "C 72%, Si 28%", "motion": "stretches Si–C"}, {"frequency_cm-1": 788, "symmetry": "A1 (∥ c)", "relative_intensity": 53, "raman_active": true, "kinetic_energy": "C 70%, Si 30%", "motion": "stretches Si–C"}, {"frequency_cm-1": 790, "symmetry": "E (⊥ c)", "relative_intensity": 0, "raman_active": true, "kinetic_energy": "C 72%, Si 28%", "motion": "stretches Si–C"}, {"frequency_cm-1": 797, "symmetry": "E (⊥ c)", "relative_intensity": 1, "raman_active": true, "kinetic_energy": "C 71%, Si 29%", "motion": "stretches Si–C"}, {"frequency_cm-1": 797, "symmetry": "E (⊥ c)", "relative_intensity": 0, "raman_active": true, "kinetic_energy": "C 71%, Si 29%", "motion": "stretches Si–C"}, {"frequency_cm-1": 800, "symmetry": "E (⊥ c)", "relative_intensity": 100, "raman_active": true, "kinetic_energy": "C 70%, Si 30%", "motion": "stretches Si–C"}, {"frequency_cm-1": 845, "symmetry": "A1 (∥ c)", "relative_intensity": 0, "raman_active": true, "kinetic_energy": "C 100%", "motion": "stretches Si–C"}, {"frequency_cm-1": 866, "symmetry": "A1 (∥ c)", "relative_intensity": 0, "raman_active": true, "kinetic_energy": "C 90%", "motion": "stretches Si–C"}, {"frequency_cm-1": 867, "symmetry": "A1 (∥ c)", "relative_intensity": 0, "raman_active": true, "kinetic_energy": "C 90%", "motion": "stretches Si–C"}, {"frequency_cm-1": 905, "symmetry": "A1 (∥ c)", "relative_intensity": 0, "raman_active": true, "kinetic_energy": "C 79%, Si 21%", "motion": "stretches Si–C"}, {"frequency_cm-1": 909, "symmetry": "A1 (∥ c)", "relative_intensity": 0, "raman_active": true, "kinetic_energy": "C 79%, Si 21%", "motion": "stretches Si–C"}, {"frequency_cm-1": 940, "symmetry": "A1 (∥ c)", "relative_intensity": 0, "raman_active": true, "kinetic_energy": "C 73%, Si 27%", "motion": "stretches Si–C"}, {"frequency_cm-1": 945, "symmetry": "A1 (∥ c)", "relative_intensity": 0, "raman_active": true, "kinetic_energy": "C 74%, Si 26%", "motion": "stretches Si–C"}, {"frequency_cm-1": 964, "symmetry": "A1 (∥ c)", "relative_intensity": 0, "raman_active": true, "kinetic_energy": "C 71%, Si 29%", "motion": "stretches Si–C"}, {"frequency_cm-1": 965, "symmetry": "A1 (∥ c)", "relative_intensity": 0, "raman_active": true, "kinetic_energy": "C 71%, Si 29%", "motion": "stretches Si–C"}]}, "measured": ["Measured on SiC (phase not stated): zone-centre LO phonon 970 cm⁻¹ (infrared lattice spectrum).", "Measured on SiC (cubic, F-43m): zone-centre LO phonon 972 cm⁻¹.", "Measured on SiC (3C, F-43m): zone-centre LO phonon 972 cm⁻¹ (bulk value)."], "ground_state": {"method": "r²SCAN", "program": "our DFT code", "energy_above_hull_meV_per_atom": 0, "magnetic_order": "none"}, "notes_on_the_results": {"notes": ["The Born charges, as means over directions and each element's atoms, are 2.73 for Si and −2.73 for C.", "The remaining notes are on the crystal's structure and ground state.", "Another structure of this formula is level with the crystal within the error of its estimate. The estimate rests on a stored DFT result in VASP's r²SCAN, shifted by a fit to the scale of our DFT code's r²SCAN. Only the shift depends on a structure that a learned potential relaxed."]}, "run_times": {"this_property": ["Our DFT code, r²SCAN DFPT Γ-point phonons, permittivity and Born charges with their ground state (20 atoms, 64 k-points, further k-points of its own for the field's response): 5 s on one H100 GPU."]}}